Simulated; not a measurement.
{"formula": "IrN2", "space_group": "P2_1/c", "property": "effective masses", "method": {"name": "r²SCAN without spin–orbit coupling or phonons, as the bare bands' conductivity masses, averaged over each edge's carriers at 300 K", "program": "The DFT code and BoltzTraP2 26.3.1"}, "notes": ["A carrier's mass is the harmonic mean over directions.", "The distance to the next band is the least at one k-point, among the states within 0.1 eV of the edge.", "Spin–orbit coupling on its heavy atoms can change the masses markedly.", "Coordinates of k are in the reciprocal axes of the conventional cell."], "caution": "Some of these results are doubtful; see the notes after them.", "values": {"electron_mass_mₑ": 1.6, "electron_masses_by_direction_mₑ": {"at 11° from the normal to the ab plane": 0.85, "at 11° from a": 1.6, "along b": 9.6}, "electron_density_of_states_mass_mₑ": 4.9, "effective_density_of_conduction_states_at_300_K_per_cm3": 2.7e+20, "conduction_bottom_at": "near k = (0.07, 0.04, −0.27)", "distance_to_the_next_conduction_band_eV": 0.12, "hole_mass_mₑ": 0.45, "hole_masses_by_direction_mₑ": {"along b": 0.31, "at 17° from c": 0.38, "at 17° from the normal to the bc plane": 1.2}, "hole_density_of_states_mass_mₑ": 0.97, "effective_density_of_valence_states_at_300_K_per_cm3": 2.4e+19, "valence_top_at": "zone-boundary point k = (0, 0.5, 0.5)", "distance_to_the_next_valence_band_eV": 0.0}, "structure": {"cell": {"a": 4.837, "b": 4.899, "c": 4.877, "beta": 108.02}, "sites": [["Ir", "4e", 0.2327, 0.0004, 0.2203], ["N", "4e", 0.185, 0.0977, 0.7999], ["N", "4e", 0.3249, 0.5869, 0.1585]], "relaxed_in": "r²SCAN", "starting_structure": "a calculated one from the Open Quantum Materials Database"}, "ground_state": {"method": "r²SCAN", "program": "dft", "energy_above_hull_meV_per_atom": 323, "magnetic_order": "none"}, "notes_on_the_results": {"notes": ["Two bands meet at the valence top.", "The gap of these bands, 0.50 eV, is well under HSE06's with spin–orbit coupling, 1.10, so their edges may be other states than the real ones, or have other shapes.", "The remaining notes are on the crystal's structure and ground state.", "Learned potentials relaxed some other structures of this formula and put them higher, and DFT didn't calculate them, so one may still be lower.", "At its size, the gap in r²SCAN is typically 20 to 40% too narrow, by our tests, and can be under half the real one."], "on_the_method": {"known_error": "These bands' gap is far from HSE06's, which our tests don't cover, and a light band's mass can then be off by a factor of two or more."}}, "run_times": {"this_property": ["r²SCAN single point with band energies, 5 runs (12 atoms, 192 k-points): from 7 s (bands at 148 k-points) to 17 s (bands at 320 k-points) on 16 vCPUs, summing to 62 s.", "r²SCAN single point with band energies (12 atoms, 192 k-points, bands at 1 k-point): 16 s on 4 vCPUs (Intel Xeon).", "BoltzTraP2, band interpolation and Boltzmann transport (12 atoms, 6 bands, 645 irreducible k-points): 10 s on 4 vCPUs (Intel Xeon).", "Together these used 18 vCPU-minutes."]}}